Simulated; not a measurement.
{"film": "amorphous In–Ga–Zn oxide (In:Ga:Zn = 3:2:1)", "defect": "one added H", "method": "Plane-wave PAW DFT in VASP 6.6.1, with the potentials In_d, Ga_d_GW, Zn, O and H, at 450 eV, in a periodic amorphous cell of about 72 metal atoms, made self-consistent at the one k-point (¼, ¼, ¼). Each run begins with a rough one in PBEsol, which in a charged cell gives a BRMIX warning, as it starts from neutral atoms. Every run is a single point at a structure that r²SCAN relaxed in our DFT code, in a cell that a learned potential had quenched. A defect's structure is a minimum from a search about one site. It needn't be the lowest there, nor its charge the stable one. The cell has one defect for about 100 O, and a uniform background cancels any charge. Its O are matched to the perfect film's by the least movement, which also names any vacant site, and a distance from the defect is from the nearest of that site and its H. r²SCAN and LAK are meta-GGAs, and HSE06 is a screened hybrid. A shift is a core electron's binding energy, as XPS sees it, less its element's mean in the perfect cell. An initial-state shift has no hole, and is that of the depth of r²SCAN's 1s level, for the metals too. A shift with the hole comes from the cost in total energy of taking an electron from one atom's O 1s, In 3d, Ga 2p or Zn 2p shell and out of the cell, while the valence electrons relax, without spin, and the atoms and the other core electrons are held. That cost less the 1s level's depth is set against its mean over eight O, or two atoms of that metal, drawn at random from the perfect cell, and the difference is added to the initial-state shift. A defect's cell is aligned with the perfect one on the levels of the half of the atoms that lie furthest from the defect. The atoms described are any hydroxyl's O, the nearest metal to any H on metal and, where electrons are trapped, the nearby metal or pair of metals whose spheres gain most s electrons in r²SCAN. Beside an H, those must also match the metals that hold the electrons in our DFT code. If that leaves no O or no metal, the most changed one is added, which is that within 4 Å whose 1s level the defect moves most, up or down. In, Ga and Zn count as bonded to O within 2.65, 2.35 and 2.5 Å, and to H within 2.45, 2.2 and 2.25, and H to O within 1.3.", "film's_making": "The film is modelled by 8 cubic, periodic and stoichiometric cells of 174 atoms, with no surface and no hydrogen of their own. A learned potential cooled each from a melt, at 10 K/ps from 1,900 to 700 K, at no pressure. r²SCAN relaxed the cells to zero pressure, though a cube keeps a shear stress of about 1 GPa, and aged them: it put a vacancy (neutral, and +2) or a proton at each O, or a hydride beside each metal atom, relaxed, undid that and relaxed again, and kept any form that was over 0.04 eV lower with no O–O or metal–metal bond. A wider search can still find lower ones. A sputtered or ALD film isn't made so, and its structure may differ.", "known_errors": "An initial-state shift can have the wrong sign beside a defect: in our first 450 or so defects, r²SCAN's hole added 0.4 to 1.0 eV at a hydroxyl, and took 0.3 to 1.0 eV from a metal with trapped electrons, 0.2 ± 0.1 from a hydride's metal and 0.1 ± 0.2 from an O beside a vacancy. Beside a charged defect that was alone, with no free carriers, the shifts would be roughly 0.2 eV higher for each positive charge and lower for each negative one, which can be 100% of them, and that isn't added. The few drawn atoms leave the zero of the shifts with a hole unsure by about 0.04 eV, or 8% of a shift of 0.5 eV. In five defects' cells, a cutoff of 600 eV or four k-points moved r²SCAN's shifts by at most 0.01 eV, or 2% of their mean size. Between gases, such shifts were within about 5% of those of PySCF with all electrons, though each metal had only two or three gases. No larger cell was tried, and no second code has repeated a film.", "lab_check": "Against hydroxyls' measured O 1s shifts in eight crystalline hydroxides and oxyhydroxides, r²SCAN's were 14% (0.16 eV) off on average, mostly too small, which passes our bar of 25%. LAK's and HSE06's were 12% off. In amorphous InGaZnO₄, ZnGa₂O₄ and ZnAl₂O₄, seven separations of O 1s from a metal's line, less the same in that metal's own oxide, were 92% (0.23 eV) off in r²SCAN, which misses that bar, though the sources themselves scatter by 0.1 to 0.3 eV. The shifts of metal–metal bonds in GaSe and InSe had the right sign and were 33% too small, but are too few for a test. No shift at a vacancy or a hydride was checked.", "series": "XPS shifts: added H atoms in amorphous In–Ga–Zn oxide (In:Ga:Zn = 3:2:1)", "cell": {"name": "cell 8, site 126", "atoms_with_no_defect": "In36 Ga24 Zn12 O102", "side_Å": 13.08, "film's_density_g/cm³": 6.15}, "charge": "−1", "hydrogen_is": "a hydroxyl", "atoms_within_4_Å_of_the_defect_or_described_below,_by_their_numbers_in_this_cell,_xyz_in_Å": "H 174: 0.00 0.00 0.00; O 142: -0.84 0.32 -0.44; O 172: 1.45 -0.36 0.38; Ga 56: -1.45 -1.17 -1.45; O 132: -0.38 0.10 2.45; Ga 36: 1.10 -0.88 2.08; Zn 68: -0.59 1.71 -1.79; In 2: -0.63 2.05 1.56; In 9: 1.95 1.83 0.15; O 126: -1.47 -2.23 0.25; In 19: 1.91 -1.35 -1.42; O 80: 0.14 -1.57 -2.58; O 155: 2.63 0.74 -1.74; O 118: -1.69 0.42 -2.80; O 136: -3.29 -0.23 1.03; O 72: 1.76 2.14 2.31; O 152: 1.36 -3.33 -0.47; Ga 50: -2.69 -1.88 1.68; O 74: 0.74 -2.70 2.53; O 83: 0.82 2.83 -2.41; In 15: -0.26 -3.82 0.91", "about_this_form": ["A wider search in r²SCAN has since found a lower form at this site and charge.", "In r²SCAN this form's highest filled level lies over the conduction edge or within 0.3 eV of it, so in a larger cell the band may take its electrons.", "Its H is bonded as at charge +1, and metals nearby trap the two further electrons. Except in Ga-rich films with no In, such forms nearly always lie over their site's form at +1 in HSE06, even with the Fermi level at the conduction edge."], "atoms": [{"line": "O 1s of atom 142", "is": "a hydroxyl's O", "neighbours_(and_how_many_O_each_metal_has)": "Ga at 1.90 Å (5 O), Zn at 1.95 Å (4 O), In at 2.65 Å (6 O); H at 1.002 Å", "from_the_defect_Å": 1.0, "in_the_perfect_film": "Zn at 1.89 Å (4 O), In at 2.02 Å (6 O), In at 2.07 Å (6 O)", "moved_from_there_Å": 2.3, "initial-state_shift_in_r²SCAN_eV": 0.2, "of_which_the_change_from_the_perfect_film_eV": 0.72, "shift_with_the_hole_eV": {"r²SCAN": 0.46, "LAK": 0.49, "HSE06": 0.37}}, {"line": "In 3d of atom 2", "is": "a metal with a share of the trapped electrons", "neighbours": "O at 2.15, 2.31, 2.32, 2.51, 2.55 and 2.65 Å; nearest metal In at 2.95 Å", "from_the_defect_Å": 2.65, "in_the_perfect_film": "O at 2.02, 2.10, 2.20, 2.21, 2.32 and 2.60 Å; nearest metal In at 3.07 Å", "moved_from_there_Å": 0.26, "s_electrons_gained_in_r²SCAN": 0.14, "initial-state_shift_in_r²SCAN_eV": 0.44, "of_which_the_change_from_the_perfect_film_eV": 0.36, "shift_with_the_hole_eV": {"r²SCAN": -0.46, "LAK": -0.45, "HSE06": -0.57}}, {"line": "In 3d of atom 9", "is": "a metal with a share of the trapped electrons", "neighbours": "O at 2.17, 2.19, 2.26, 2.29 and 2.35 Å; nearest metal In at 2.95 Å", "from_the_defect_Å": 2.68, "in_the_perfect_film": "O at 2.07, 2.19, 2.19, 2.19, 2.26 and 2.26 Å; nearest metal Zn at 2.96 Å", "moved_from_there_Å": 0.14, "s_electrons_gained_in_r²SCAN": 0.08, "initial-state_shift_in_r²SCAN_eV": 0.33, "of_which_the_change_from_the_perfect_film_eV": 0.62, "shift_with_the_hole_eV": {"r²SCAN": -0.38, "LAK": -0.41, "HSE06": -0.47}}], "other_atoms_within_4_Å": {"columns": "the atom (and its neighbours), its distance from the defect in Å, its initial-state shift in r²SCAN, and the change in that from the perfect film, in eV", "rows": ["O 172 (In2Ga) 1.54 -0.19 0.18", "Ga 56 (5 O, was 4 O) 2.36 0.25 -0.05", "O 132 (In2Ga) 2.48 -0.48 -0.21", "Ga 36 (4 O) 2.52 -0.42 -0.03", "Zn 68 (4 O) 2.54 -0.09 0.64", "O 126 (InGa2) 2.69 -0.20 -0.59", "In 19 (6 O) 2.74 -0.06 0.04", "O 80 (InGa2Zn) 3.03 0.69 0.06", "O 155 (In3Zn) 3.24 0.03 -0.05", "O 118 (InGaZn2, was GaZn2) 3.30 -0.75 -0.57", "O 136 (In2Ga) 3.46 -0.62 -0.18", "O 72 (In4) 3.61 -0.33 -0.15", "O 152 (In2Ga2) 3.63 -0.14 0.01", "Ga 50 (5 O) 3.69 -0.24 -0.22", "O 74 (In3Ga) 3.78 0.54 -0.04", "O 83 (InZn2) 3.81 -0.14 0.48", "In 15 (6 O) 3.93 0.23 -0.10"]}, "initial-state_shifts_in_r²SCAN_of_the_cell's_101_O_other_than_a_hydroxyl's": {"mean_change_from_the_perfect_film_of_the_11_within_4_Å_eV": -0.1, "greatest_eV": {"here": 1.34, "at_the_same_sites_in_the_perfect_film": 1.36}, "number_over_+0.8_eV": {"here": 2, "at_the_same_sites_in_the_perfect_film": 2}}, "rough_addition_to_the_shifts_beside_the_defect_if_it_were_alone,_with_no_background_or_free_carriers,_as_a_point_charge_in_the_film's_calculated_static_permittivity_eV": -0.19, "mean_seconds_for_one_hole_on_16_vCPUs,_with_the_last_two_starting_from_r²SCAN's_orbitals": {"the start in PBEsol": 288, "r²SCAN": 524, "LAK": 633, "HSE06": 3443}, "run_times": ["r²SCAN ground state, with core levels and field gradients, in VASP, 2 runs (174 to 175 atoms): 585 to 703 s each on 16 vCPUs (Intel Xeon).", "single points with a core hole in r²SCAN, then LAK, then HSE06, in VASP, 3 runs (175 atoms): 3,108 to 6,894 s each on 16 vCPUs (AMD EPYC, Intel Xeon).", "LAK ground state, with core levels and field gradients, in VASP (175 atoms): 812 s on 16 vCPUs (AMD EPYC).", "HSE06 ground state, with core levels and field gradients, in VASP (175 atoms): 4,116 s on 16 vCPUs (AMD EPYC)."]}